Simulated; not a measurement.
{"formula": "SiC", "crystal": "3C-SiC", "space_group": "F-43m", "property": "how much a point defect lowers the lattice thermal conductivity", "of": {"defect": "Sb on C's site", "site": "4c (0.25, 0.25, 0.25)", "charge": 1, "unpaired_electrons": 0, "guest's_distance_from_that_site_in_r²SCAN_Å": 0.0, "masses_amu": {"Sb": 121.8, "C": 12.0}, "1e20_per_cm3_as_percent_of_the_atoms": 0.1}, "series": ["Defects on C's site in 3C-SiC, at a charge of +1, as scatterers of heat", "Sb on C's site in 3C-SiC, at each charge, as a scatterer of heat", "Sb on C's site in different crystals, at a charge of +1, as a scatterer of heat"], "method": {"programs": "VASP 6.6.1 for the forces, phono3py 4.13 for three-phonon scattering and the Boltzmann equation, FourPhonon 1.3 for four-phonon scattering, and our own scripts for the sum over the three lowest branches, isotope scattering (by Tamura's formula), relaxations, force constants and T-matrix", "steps": ["The defect's spin and starting structure were taken from a separate search of ours in VASP, among several structures. By that search's energies in r²SCAN, set against HSE06's band edges, this is its stable charge for Fermi levels from 0 to 2.19 eV above the valence-band top, in a gap of 2.23 eV.", "It was relaxed in r²SCAN in supercells of 64 and 216 sites, and from r²SCAN's structure in HSE06 and in PBEsol in 64, each at that method's own lattice constants, in a uniform background charge. Since one k-point can distort a defect in the small supercell, r²SCAN relaxed it there with 4 symmetric ones, and the force that one alone then leaves was taken out of the other two methods' relaxations. Its distances and stretching constants are given for the large supercell in r²SCAN, and for the small one in the other two.", "In each of those, force constants were calculated for the guest and its first neighbours, and for any far-moved or spin-bearing atoms and their neighbours, by moves of ±0.02 Å, with symmetry used for equivalent atoms. HSE06 and PBEsol take the change from the small supercell to the large one from r²SCAN. Further out, to about 8 Å, the change in the force constants comes from the defect's strain and the pure crystal's third-order constants.", "Each phonon's rate of scattering is the T-matrix's, which holds to all orders for one defect in an endless crystal (after Mingo and others, 2010). It's averaged over the defect's orientations, multiplied by the concentration, and added to the phonon's other rates. A rate that is given for a frequency is a weighted mean over the phonons within about 12% of it, each scaled to it as the fourth power (or within about 20% and as the square, for the pure crystal's). So near a sharp resonance it can be far from the rate at that very frequency. Mass and bonds interfere, so their separate parts don't add up to the whole. A resonance here is a frequency at which one scattering channel's phase shift rises through an odd multiple of π/2, where that channel scatters as strongly as it can. It may be sharp or very broad, and is counted only if the shift goes on by at least 0.1π before it falls back. The shifts are found with the crystal's spectrum smoothed over about 0.2% of its highest frequency, so a resonance that needs a sharper feature of that spectrum, such as a flat band's edge, isn't counted. In 200 tests on coarser grids of frequencies and wavevectors, 96% gave the same result within 3%. In the others the lowest resonance moved by up to 60%, or was found on only one grid.", "The pure crystal was relaxed in each method, at 0 K and with no thermal expansion. HSE06's was relaxed in r²SCAN with the hybrid's change in the forces and stress added, as found in a supercell of 64 atoms.", "Its harmonic force constants come from moving each atom by ±0.02 Å, in r²SCAN in a supercell of 216 atoms. HSE06's and PBEsol's are those, plus the method's own difference from r²SCAN in 64 atoms. Each supercell has one k-point, away from Γ, and a cutoff of 420 eV. The dipoles' long-range part has VASP's Born charges in PBEsol, and the electronic permittivity in r²SCAN from our DFT code. It's multiplied by 1.02 in HSE06 and 0.92 in PBEsol, as fitted to their distant force constants.", "Its third- and fourth-order constants were fitted to the forces in small, randomly shaken supercells, in r²SCAN and in PBEsol. HSE06 has no fit of its own. It takes r²SCAN's, with the third order multiplied by 1.02, the ratio of the two methods' cubic forces in one shaken supercell.", "The conductivity is the lattice's alone, with three-phonon, four-phonon and natural isotope scattering, and is a mean over directions unless one is named. Relaxation times were summed over a mesh of 29,791 wavevectors, except in the three lowest branches, which our own script summed over 6,000 distinct ones that crowd towards Γ. There the three- and four-phonon rates are interpolated, with the three-phonon ones near Γ calculated on meshes two and four times as fine. For longer waves than were calculated, both are taken to fall as the square of the frequency. What the full solution of the Boltzmann equation adds to the relaxation times' result was taken from a mesh of 9,261 wavevectors, and the tunnelling between branches was added."], "known_error": "This method missed our pass mark against measurements at 300 K. For 11 impurities that give few free carriers, r²SCAN's added thermal resistivity is typically off by a factor of 1.6, either way, where the mark was 1.5. The worst three are off by 2.5 to 3, and the conductivity itself typically by 22%. Of 21 pairs of their samples that differ clearly, 15 are in the right order. A twelfth impurity gave no result. It's much worse for dopants that give free carriers. For five in Si, 3C-SiC and GaN, the measured added resistivity is typically four times r²SCAN's, and can be far more, probably because the carriers' own scattering is left out. So these values aren't those of a crystal with that many free carriers. The change in the force constants is cut off beyond the nearest atoms, in every method alike. Against r²SCAN's own forces for a frozen sound wave, on ten dopants, that put the bonds' part of the scattering off by about 10% in the middle of the acoustic band, and by a typical factor of 1.5 (2.7 at worst) at the lowest frequencies tested, either way. Against published calculations of 12 defects, r²SCAN's added resistivity is within 40% for nine. For three shallow dopants it's about two to four times smaller than theirs, which we haven't explained."}, "results": {"r²SCAN": {"mean_conductivity_at_300_K_without_free_carriers_W_per_m_K": {"pure": 477, "1e17 per cm³": 472, "1e18 per cm³": 441, "1e19 per cm³": 340, "1e20 per cm³": 160, "1e21 per cm³": 42.4}, "defects_per_cm3_that_lower_it_by": {"a tenth": 1.5e+18, "half": 3.8e+19}, "with_1e20_defects_per_cm3": {"fall_at_300_K_percent": 66, "added_thermal_resistivity_at_300_K_m_K_per_kW": 4.2, "conductivity_at_300_K_with_part_of_the_scattering_W_per_m_K": {"the change of mass alone": 171, "the change of the bonds alone": 292}, "other_conductivities_W_per_m_K": {"at 200 K": {"pure": 921, "with_defects": 205}, "at 400 K": {"pure": 317, "with_defects": 133}, "at 600 K": {"pure": 190, "with_defects": 99.6}, "with boundaries that limit free paths to 20 nm, at 300 K": {"pure": 37.9, "with_defects": 28.4}, "with boundaries that limit free paths to 100 nm, at 300 K": {"pure": 115, "with_defects": 59.4}, "with boundaries that limit free paths to 1000 nm, at 300 K": {"pure": 282, "with_defects": 92.1}}, "below_which_half_of_the_heat_is_carried_by_relaxation_times_at_300_K": {"frequency_THz": {"pure": 5.7}, "free_path_nm": {"pure": 470}}, "mean_scattering_rates_of_phonons_at_300_K_per_ns": {"2 THz": {"by_the_defects": 1.7, "by_their_mass_alone": 1.3, "by_their_bonds_alone": 0.073, "in_the_pure_crystal": 1.9}, "3 THz": {"by_the_defects": 22, "by_their_mass_alone": 11, "by_their_bonds_alone": 0.43, "in_the_pure_crystal": 9.2}, "4 THz": {"by_the_defects": 600, "by_their_mass_alone": 90, "by_their_bonds_alone": 1.7, "in_the_pure_crystal": 8.1}, "6 THz": {"by_the_defects": 85, "by_their_mass_alone": 290, "by_their_bonds_alone": 16, "in_the_pure_crystal": 25}, "8 THz": {"by_the_defects": 120, "by_their_mass_alone": 81, "by_their_bonds_alone": 160, "in_the_pure_crystal": 28}, "12 THz": {"by_the_defects": 110, "by_their_mass_alone": 74, "by_their_bonds_alone": 91, "in_the_pure_crystal": 100}}}, "lowest_resonance": {"frequency_THz": 4.2}, "the_guest's_neighbours": [{"to": "4 Si", "distance_Å": 2.31, "stretching_constant_eV_per_Å2": 17.7}], "C's_neighbours_in_the_pure_crystal": [{"to": "4 Si", "distance_Å": 1.89, "stretching_constant_eV_per_Å2": 10.0}], "principal_stiffnesses_against_moving_that_atom_alone_eV_per_Å2": {"Sb": [28.6, 28.6, 28.6], "C in the pure crystal": [25.4, 25.4, 25.4]}}, "HSE06": {"mean_conductivity_at_300_K_without_free_carriers_W_per_m_K": {"pure": 517, "1e17 per cm³": 511, "1e18 per cm³": 476, "1e19 per cm³": 362, "1e20 per cm³": 165, "1e21 per cm³": 43.3}, "defects_per_cm3_that_lower_it_by": {"a tenth": 1.4e+18, "half": 3.4e+19}, "with_1e20_defects_per_cm3": {"fall_at_300_K_percent": 68, "added_thermal_resistivity_at_300_K_m_K_per_kW": 4.1, "conductivity_at_300_K_with_part_of_the_scattering_W_per_m_K": {"the change of mass alone": 177, "the change of the bonds alone": 305}, "other_conductivities_W_per_m_K": {"at 200 K": {"pure": 986, "with_defects": 209}, "at 400 K": {"pure": 344, "with_defects": 138}, "at 600 K": {"pure": 207, "with_defects": 104}, "with boundaries that limit free paths to 20 nm, at 300 K": {"pure": 39.1, "with_defects": 29.2}, "with boundaries that limit free paths to 100 nm, at 300 K": {"pure": 121, "with_defects": 61.6}, "with boundaries that limit free paths to 1000 nm, at 300 K": {"pure": 305, "with_defects": 95.8}}, "below_which_half_of_the_heat_is_carried_by_relaxation_times_at_300_K": {"frequency_THz": {"pure": 5.8}, "free_path_nm": {"pure": 510}}, "mean_scattering_rates_of_phonons_at_300_K_per_ns": {"2 THz": {"by_the_defects": 1.8, "by_their_mass_alone": 1.3, "by_their_bonds_alone": 0.08, "in_the_pure_crystal": 1.9}, "3 THz": {"by_the_defects": 24, "by_their_mass_alone": 11, "by_their_bonds_alone": 0.46, "in_the_pure_crystal": 8.5}, "4 THz": {"by_the_defects": 640, "by_their_mass_alone": 89, "by_their_bonds_alone": 1.9, "in_the_pure_crystal": 7.4}, "6 THz": {"by_the_defects": 84, "by_their_mass_alone": 290, "by_their_bonds_alone": 18, "in_the_pure_crystal": 22}, "8 THz": {"by_the_defects": 120, "by_their_mass_alone": 82, "by_their_bonds_alone": 170, "in_the_pure_crystal": 28}, "12 THz": {"by_the_defects": 110, "by_their_mass_alone": 73, "by_their_bonds_alone": 91, "in_the_pure_crystal": 91}}}, "lowest_resonance": {"frequency_THz": 4.1}, "the_guest's_neighbours": [{"to": "4 Si", "distance_Å": 2.29, "stretching_constant_eV_per_Å2": 18.9}], "C's_neighbours_in_the_pure_crystal": [{"to": "4 Si", "distance_Å": 1.88, "stretching_constant_eV_per_Å2": 10.5}], "principal_stiffnesses_against_moving_that_atom_alone_eV_per_Å2": {"Sb": [28.9, 28.9, 28.9], "C in the pure crystal": [26.1, 26.1, 26.1]}}, "PBEsol": {"mean_conductivity_at_300_K_without_free_carriers_W_per_m_K": {"pure": 463, "1e17 per cm³": 457, "1e18 per cm³": 427, "1e19 per cm³": 328, "1e20 per cm³": 151, "1e21 per cm³": 40.3}, "defects_per_cm3_that_lower_it_by": {"a tenth": 1.4e+18, "half": 3.6e+19}, "with_1e20_defects_per_cm3": {"fall_at_300_K_percent": 67, "added_thermal_resistivity_at_300_K_m_K_per_kW": 4.4, "conductivity_at_300_K_with_part_of_the_scattering_W_per_m_K": {"the change of mass alone": 162, "the change of the bonds alone": 271}, "other_conductivities_W_per_m_K": {"at 200 K": {"pure": 892, "with_defects": 194}, "at 400 K": {"pure": 306, "with_defects": 125}, "at 600 K": {"pure": 182, "with_defects": 93.7}, "with boundaries that limit free paths to 20 nm, at 300 K": {"pure": 37.5, "with_defects": 28.1}, "with boundaries that limit free paths to 100 nm, at 300 K": {"pure": 113, "with_defects": 58.9}, "with boundaries that limit free paths to 1000 nm, at 300 K": {"pure": 279, "with_defects": 91.1}}, "below_which_half_of_the_heat_is_carried_by_relaxation_times_at_300_K": {"frequency_THz": {"pure": 5.5}, "free_path_nm": {"pure": 510}}, "mean_scattering_rates_of_phonons_at_300_K_per_ns": {"2 THz": {"by_the_defects": 2.3, "by_their_mass_alone": 1.6, "by_their_bonds_alone": 0.097, "in_the_pure_crystal": 2.6}, "3 THz": {"by_the_defects": 44, "by_their_mass_alone": 14, "by_their_bonds_alone": 0.58, "in_the_pure_crystal": 8.7}, "4 THz": {"by_the_defects": 680, "by_their_mass_alone": 130, "by_their_bonds_alone": 2.5, "in_the_pure_crystal": 7.2}, "6 THz": {"by_the_defects": 69, "by_their_mass_alone": 210, "by_their_bonds_alone": 33, "in_the_pure_crystal": 25}, "8 THz": {"by_the_defects": 130, "by_their_mass_alone": 75, "by_their_bonds_alone": 180, "in_the_pure_crystal": 32}, "12 THz": {"by_the_defects": 110, "by_their_mass_alone": 87, "by_their_bonds_alone": 80, "in_the_pure_crystal": 100}}}, "lowest_resonance": {"frequency_THz": 3.8}, "the_guest's_neighbours": [{"to": "4 Si", "distance_Å": 2.31, "stretching_constant_eV_per_Å2": 17.4}], "C's_neighbours_in_the_pure_crystal": [{"to": "4 Si", "distance_Å": 1.89, "stretching_constant_eV_per_Å2": 10.1}], "principal_stiffnesses_against_moving_that_atom_alone_eV_per_Å2": {"Sb": [26.2, 26.2, 26.2], "C in the pure crystal": [24.3, 24.3, 24.3]}}}, "agreement": "At 300 K, 1e20 of these defects per cm³ lower the mean conductivity by 66% in r²SCAN, 68% in HSE06 and 67% in PBEsol. So the methods agree closely on the added resistivity, whose largest value is 1.08 times the smallest. Beside that of the C that it replaces, the guest's mean stiffness is 13% higher in r²SCAN, 11% higher in HSE06 and 8% higher in PBEsol. In every method the change of mass alone scatters more than that of the bonds. The lowest resonance is at 4.2 THz in r²SCAN, 4.1 THz in HSE06 and 3.8 THz in PBEsol.", "structure": {"host": {"cell_in_Å": {"r²SCAN": {"a": 4.354}, "HSE06": {"a": 4.344}, "PBEsol": {"a": 4.358}}, "sites_in_r²SCAN": [["Si", "4a", 0.0, 0.0, 0.0], ["C", "4c", 0.25, 0.25, 0.25]], "starting_structure": "a measured one from the Crystallography Open Database"}, "the_guest's_place_in_r²SCAN_as_fractions_of_the_cell": [0.25, 0.25, 0.25], "nearby_atoms_in_r²SCAN_in_Å_from_the_guest_with_x_along_a_and_y_in_the_plane_of_a_and_b": [["Sb", 0.0, 0.0, 0.0], ["Si", -1.33, -1.33, -1.33], ["Si", 1.33, 1.33, -1.33], ["Si", 1.33, -1.33, 1.33], ["Si", -1.33, 1.33, 1.33], ["C", 2.25, 2.25, 0.0], ["C", -2.25, -2.25, 0.0], ["C", -2.25, 0.0, -2.25], ["C", 0.0, 2.25, -2.25], ["C", 2.25, 0.0, 2.25], ["C", 0.0, -2.25, 2.25], ["C", 2.25, -2.25, 0.0], ["C", 0.0, -2.25, -2.25], ["C", 2.25, 0.0, -2.25], ["C", -2.25, 2.25, 0.0], ["C", -2.25, 0.0, 2.25], ["C", 0.0, 2.25, 2.25]]}, "notes": {"on all the methods": ["These values are for this defect alone, spread at random, with no clusters or precipitates. The higher concentrations may be far more than the crystal can dissolve.", "A charged defect comes with free carriers or with other defects that balance its charge, and their own scattering is left out, as is any heat that carriers conduct. For a shallow dopant, the free carriers can scatter more than the dopant does.", "The charge's pull on the ions is included only within the supercell. In 16 tests in r²SCAN, carrying it on to 11 Å by Coulomb's law typically raised the added resistivity by about 10% (from −4 to +21%), so it's probably a little low here, unless other charges screen that pull. The rates at the lowest frequencies typically rose by half, and at most nearly threefold, while some others fell. In 56 more tests it moved the lowest resonance by over 10% in about a tenth, and at most by a factor of two.", "Spin–orbit coupling is left out.", "In r²SCAN, the added resistivity at 1e20 per cm³ changes by 7.1% without the finest mesh of wavevectors, by relaxation times.", "The pure crystal's own force constants and scattering rates were calculated once beforehand, in 93 core-hours, which the runs below leave out.", "VASP prints its BRMIX warning once in a charged cell's first, rough run, since that starts from neutral atoms' density. That one is harmless."]}, "run_times": ["r²SCAN relaxation in VASP, 2 runs (64 to 216 atoms): 220 to 500 s each on 32 vCPUs (AMD EPYC).", "r²SCAN relaxation in VASP (64 atoms): 31 s on 16 vCPUs (Intel Xeon).", "r²SCAN force constants in VASP (64 atoms): 385 s on 16 vCPUs (AMD EPYC).", "the change in the force constants, and the supercell's stability, 4 runs: 1 to 2 s each on 4 vCPUs (AMD EPYC, Intel Xeon).", "r²SCAN force constants in VASP, 3 runs (216 atoms): 766 to 1,308 s each on 32 vCPUs (AMD EPYC, Intel Xeon).", "the T-matrix, and the Boltzmann equation in phono3py, 3 runs: 309 to 318 s each on 16 vCPUs (Intel Xeon).", "the scattering's phase shifts, for any resonances, 3 runs: 65 to 114 s each on 16 vCPUs (Intel Xeon).", "HSE06 relaxation in VASP (64 atoms): 171 s on 16 vCPUs (AMD EPYC).", "HSE06 force constants in VASP (64 atoms): 1,011 s on 16 vCPUs (AMD EPYC).", "PBEsol relaxation in VASP (64 atoms): 61 s on 16 vCPUs (AMD EPYC).", "PBEsol force constants in VASP (64 atoms): 166 s on 16 vCPUs (AMD EPYC)."]}